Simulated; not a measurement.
{"formula": "KNiF3", "space_group": "Pm-3m", "property": "formation and cohesive energy", "units": {"formation energy": "eV per atom", "cohesive energy": "eV per atom"}, "notes": ["These energies are for 0 K, without zero-point motion, and without spin–orbit coupling unless their method names it.", "The starting structure is a measured one from the Crystallography Open Database, with 5 atoms in the primitive cell.", "The ground states with a U are in r²SCAN+U (U = 2.4 eV on Ni) and PBE+U (U = 6.2 eV on Ni).", "Each ground state has the lowest of a few collinear magnetic orders, which needn't be the real crystal's.", "A method without structure_from relaxed the crystal itself. Its time sums all of its runs on this crystal, with any search of magnetic orders. A method with structure_from starts from that ground state, whose runs its time leaves out, and so does one with relaxed_again_from, which then relaxes the crystal by its own method. Runs on elements and free atoms, which many crystals share, are mostly left out too. Machines differ, so like runs' times can differ severalfold. K-points are counted before symmetry."], "notes_on_several_methods": [{"methods": ["B3LYP", "HSE06", "HSE06+D3", "HSEsol", "PBE0", "r²SCAN0", "r²SCANh"], "note": "Elemental Ni's magnetic order and energy are in doubt, since its d orbitals have several states. In our tests in HSE06, a ferromagnet of lower symmetry lay 0.05 eV per atom below the cubic one that was compared."}], "calculated": {"the local density approximation": [{"method": "LDA", "program": "our DFT code", "notes": ["Its PAW files were made for PBE, and in tests two programs' LDA formation energies typically differed by 0.01 eV per atom, and by 0.02 in oxides."], "values": {"formation energy": -2.352}, "magnetic_order": "antiferromagnetic", "vCPU_hours": 0.14, "longest_run": "Our DFT code, LDA relaxation (5 atoms, 1,458 k-points, spin-polarised, 5 steps): 13 s on 4 vCPUs (Intel Xeon)"}], "GGAs": [{"method": "BLYP", "program": "our DFT code", "values": {"formation energy": -2.333}, "magnetic_order": "antiferromagnetic", "vCPU_hours": 0.073, "longest_run": "Our DFT code, BLYP single point (5 atoms, 9×9×9 k-mesh, spin-polarised): 7 s on 4 vCPUs (Intel Xeon)"}, {"method": "PBE", "program": "our DFT code", "values": {"formation energy": -2.202}, "magnetic_order": "antiferromagnetic", "vCPU_hours": 0.07, "longest_run": "Our DFT code, PBE single point (10 atoms, 128 k-points, spin-polarised, light settings): 7 s on 4 vCPUs (Intel Xeon)"}, {"method": "PBEsol", "program": "our DFT code", "values": {"formation energy": -2.179}, "magnetic_order": "antiferromagnetic", "vCPU_hours": 0.082, "longest_run": "Our DFT code, PBEsol single point (10 atoms, 128 k-points, spin-polarised, light settings): 8 s on 4 vCPUs (Intel Xeon)"}, {"method": "revPBE", "program": "our DFT code", "values": {"formation energy": -2.104}, "magnetic_order": "antiferromagnetic", "vCPU_hours": 0.086, "longest_run": "Our DFT code, revPBE single point (10 atoms, 128 k-points, spin-polarised, light settings): 10 s on 4 vCPUs (Intel Xeon)"}, {"method": "RPBE", "program": "our DFT code", "values": {"formation energy": -2.119}, "magnetic_order": "antiferromagnetic", "vCPU_hours": 0.081, "longest_run": "Our DFT code, RPBE single point with band energies (10 atoms, 7×7×7 k-mesh, bands at 33 k-points, spin-polarised): 8 s on 4 vCPUs (AMD EPYC)"}], "GGAs with dispersion forces": [{"method": "BEEF-vdW", "program": "VASP 6.6.1", "values": {"formation energy": -2.354}, "magnetic_order": "antiferromagnetic"}, {"method": "optB86b-vdW", "program": "VASP 6.6.1", "values": {"formation energy": -2.335}, "magnetic_order": "antiferromagnetic"}, {"method": "optB88-vdW", "program": "VASP 6.6.1", "values": {"formation energy": -2.425}, "magnetic_order": "antiferromagnetic"}, {"method": "PBE+D3", "program": "our DFT code", "values": {"formation energy": -2.231}, "magnetic_order": "antiferromagnetic", "vCPU_hours": 0.081, "longest_run": "Our DFT code, PBE+D3 single point with band energies (10 atoms, 7×7×7 k-mesh, bands at 33 k-points, spin-polarised): 11 s on 4 vCPUs (Intel Xeon)"}, {"method": "rev-vdW-DF2", "program": "VASP 6.6.1", "values": {"formation energy": -2.311}, "magnetic_order": "antiferromagnetic"}, {"method": "revPBE+D3", "program": "our DFT code", "values": {"formation energy": -2.153}, "magnetic_order": "antiferromagnetic", "vCPU_hours": 0.077, "longest_run": "Our DFT code, revPBE+D3 relaxation (10 atoms, 4×4×4 k-mesh, spin-polarised, 6 steps): 10 s on 4 vCPUs (Intel Xeon)"}, {"method": "rVV10", "program": "VASP 6.6.1", "values": {"formation energy": -2.397}, "magnetic_order": "antiferromagnetic"}, {"method": "vdW-DF-cx", "program": "VASP 6.6.1", "values": {"formation energy": -2.249}, "magnetic_order": "antiferromagnetic"}, {"method": "vdW-DF2", "program": "VASP 6.6.1", "values": {"formation energy": -2.551}, "magnetic_order": "antiferromagnetic"}, {"method": "vdW-DF3-opt2", "program": "VASP 6.6.1", "values": {"formation energy": -2.338}, "magnetic_order": "antiferromagnetic"}], "meta-GGAs": [{"method": "LAK", "program": "VASP 6.6.1", "values": {"formation energy": -2.875}, "magnetic_order": "antiferromagnetic"}, {"method": "MS2", "program": "VASP 6.6.1", "values": {"formation energy": -2.395}, "magnetic_order": "antiferromagnetic"}, {"method": "revTPSS", "program": "VASP 6.6.1", "notes": ["In our tests this functional took one or more elements, which it isn't run on, to energies that seem too low by over 0.1 eV per atom. A compound could do the same."], "values": {"formation energy": -2.189}, "magnetic_order": "antiferromagnetic, undecided"}, {"method": "r²SCAN", "program": "our DFT code", "values": {"formation energy": -2.642, "cohesive energy": 4.27}, "magnetic_order": "antiferromagnetic", "vCPU_hours": 0.081, "longest_run": "Our DFT code, r²SCAN single point with band energies (10 atoms, 7×7×7 k-mesh, bands at 33 k-points, spin-polarised): 14 s on 4 vCPUs (Intel Xeon)"}, {"method": "r²SCAN", "program": "VASP 6.6.1", "values": {"formation energy": -2.656, "cohesive energy": 4.26}, "magnetic_order": "antiferromagnetic"}, {"method": "r²SCAN+D3", "program": "our DFT code", "values": {"formation energy": -2.66}, "magnetic_order": "antiferromagnetic", "vCPU_hours": 0.078, "longest_run": "Our DFT code, r²SCAN+D3 single point with band energies (10 atoms, 7×7×7 k-mesh, bands at 33 k-points, spin-polarised): 8 s on 4 vCPUs (AMD EPYC)"}, {"method": "r²SCAN+D4", "program": "our DFT code", "values": {"formation energy": -2.651}, "magnetic_order": "antiferromagnetic", "vCPU_hours": 0.087, "longest_run": "Our DFT code, r²SCAN+D4 single point with band energies (10 atoms, 7×7×7 k-mesh, bands at 33 k-points, spin-polarised): 17 s on 4 vCPUs (Intel Xeon)"}, {"method": "r²SCAN+rVV10", "program": "our DFT code", "values": {"formation energy": -2.678, "cohesive energy": 4.38}, "magnetic_order": "antiferromagnetic", "vCPU_hours": 0.089, "longest_run": "Our DFT code, r²SCAN+rVV10 single point (10 atoms, 64 k-points, spin-polarised, light settings): 9 s on 4 vCPUs (Intel Xeon)"}], "functionals with a Hubbard U": [{"method": "PBE+U", "program": "our DFT code", "is_fitted_to_such_measurements": true, "notes": ["The reference energies of O₂, F₂, Cl₂ and each metal with a U, and most values of U, were fitted to measured formation enthalpies, which may have included this crystal's."], "values": {"formation energy": -2.658}, "magnetic_order": "antiferromagnetic", "vCPU_hours": 0.072, "longest_run": "Our DFT code, PBE+U single point with band energies (10 atoms, 7×7×7 k-mesh, bands at 11 k-points, spin-polarised): 10 s on 4 vCPUs (Intel Xeon)"}, {"method": "r²SCAN+U", "program": "our DFT code", "is_fitted_to_such_measurements": true, "notes": ["The reference energies of O₂, F₂, Cl₂ and each metal with a U, and most values of U, were fitted to measured formation enthalpies, which may have included this crystal's."], "values": {"formation energy": -2.675}, "magnetic_order": "antiferromagnetic", "vCPU_hours": 0.093, "longest_run": "Our DFT code, r²SCAN+U single point with band energies (10 atoms, 7×7×7 k-mesh, bands at 33 k-points, spin-polarised): 12 s on 4 vCPUs (Intel Xeon)"}], "hybrid functionals": [{"method": "B3LYP", "program": "our DFT code", "values": {"formation energy": -2.763}, "magnetic_order": "antiferromagnetic", "vCPU_hours": 0.47, "longest_run": "Our DFT code, B3LYP single point with band energies (10 atoms, 4×4×4 k-mesh, bands at 1 k-point, spin-polarised): 19 s on 16 vCPUs (AMD EPYC)"}, {"method": "HSE06", "program": "our DFT code", "values": {"formation energy": -2.699}, "magnetic_order": "antiferromagnetic", "vCPU_hours": 0.43, "longest_run": "Our DFT code, HSE06 single point (10 atoms, 3×3×3 k-mesh, spin-polarised): 15 s on 16 vCPUs (AMD EPYC)", "notes_on_the_results": {"notes": ["Its formation energy is from bcc K (space group Im-3m), fcc Ni (space group Fm-3m, antiferromagnetic in the lowest state that our search found in HSE06, unlike the real metal) and F₂ molecules."]}}, {"method": "HSE06+D3", "program": "our DFT code", "values": {"formation energy": -2.731}, "magnetic_order": "antiferromagnetic", "vCPU_hours": 0.49, "longest_run": "Our DFT code, HSE06+D3 relaxation (10 atoms, 3×3×3 k-mesh, spin-polarised, 4 steps): 22 s on 16 vCPUs (Intel Xeon)"}, {"method": "HSEsol", "program": "our DFT code", "values": {"formation energy": -2.69}, "magnetic_order": "antiferromagnetic", "vCPU_hours": 0.7, "longest_run": "Our DFT code, HSEsol relaxation (10 atoms, 3×3×3 k-mesh, spin-polarised, 4 steps): 54 s on 16 vCPUs (Intel Xeon)"}, {"method": "PBE0", "program": "our DFT code", "values": {"formation energy": -2.713}, "magnetic_order": "antiferromagnetic", "vCPU_hours": 0.45, "longest_run": "Our DFT code, PBE0 relaxation (10 atoms, 3×3×3 k-mesh, spin-polarised, 4 steps): 18 s on 16 vCPUs (Intel Xeon)", "notes_on_the_results": {"notes": ["Its formation energy is from bcc K (space group Im-3m), fcc Ni (space group Fm-3m, antiferromagnetic in the lowest state that our search found in PBE0, unlike the real metal) and F₂ molecules."]}}, {"method": "r²SCAN0", "program": "our DFT code", "values": {"formation energy": -3.027}, "magnetic_order": "antiferromagnetic", "vCPU_hours": 0.51, "longest_run": "Our DFT code, r²SCAN0 relaxation (10 atoms, 3×3×3 k-mesh, spin-polarised, 4 steps): 21 s on 16 vCPUs (Intel Xeon)", "notes_on_the_results": {"notes": ["Its formation energy is from bcc K (space group Im-3m), fcc Ni (space group Fm-3m, antiferromagnetic in the lowest state that our search found in r²SCAN0, unlike the real metal) and F₂ molecules."]}}, {"method": "r²SCANh", "program": "our DFT code", "values": {"formation energy": -2.811}, "magnetic_order": "antiferromagnetic", "vCPU_hours": 0.46, "longest_run": "Our DFT code, r²SCANh single point (10 atoms, 3×3×3 k-mesh, spin-polarised): 16 s on 16 vCPUs (AMD EPYC)"}]}, "without_a_value": [{"methods": ["AM05 in VASP"], "why": "It ran, and gave no value of this that we count. Its report says: Elemental F couldn't be calculated in AM05, so there is no formation energy."}, {"methods": ["SCAN in VASP"], "why": "Our set-up doesn't run it."}, {"methods": ["OFR2 in VASP"], "why": "Our set-up doesn't run it."}]}